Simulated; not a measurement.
{"formula": "CuGaSe2", "space_group": "I-42d", "property": "point defect", "of": {"defect": "Ga on Cu's site"}, "method": {"name": "r²SCAN supercell at one k-point, searched from several starting structures in PBEsol, corrected for its size, and set against HSE06's band edges, with the energies of the states that are stable or nearly so from a larger supercell of 128 atoms", "program": "VASP 6.6.1, with our DFT code for the band edges and the permittivity, and pydefect 0.10.1 for the correction", "known_error": "This sort of defect wasn't checked systematically, but donors' levels deeper than 0.1 eV were 0.4 eV from measured ones on average, and anion vacancies' 0.6 eV; formation energies were 0.5 eV off for Schottky and Frenkel pairs, nearly all in halides, and a like calculation of neutral oxygen vacancies was 0.8 eV off; those tests had no larger supercell."}, "notes": ["Charges from +2 to 0 were calculated, in a supercell of 48 atoms whose images lie 10.5 Å apart. There, at one mean-value k-point, away from Γ, VASP relaxed nine defect structures with PBEsol, and then, with r²SCAN, the best at each charge that the defect held. A relaxation stops, often at its first step in the second functional, once it is predicted to gain under 4 meV more in the first or 8 meV in the second, and that gain is counted. One that runs out of steps may have up to 50 meV left. The size correction (after Kumagai and Oba) uses a static permittivity of 11.7 to 12.5 by axis.", "Only the nearest neighbours are listed, so longer bonds may be left out.", "The remaining notes are on the crystal's structure and ground state.", "r²SCAN puts Cu's and Ag's filled d levels too high, so such a compound's gap is typically 0.6 to 1.1 eV too narrow, and can close."], "caution": "Some of these results are doubtful; see the notes after them.", "structure": {"cell": {"a": 5.608, "c": 11.099}, "sites": [["Cu", "4a", 0, 0, 0], ["Ga", "4b", 0, 0, 0.5], ["Se", "8d", 0.2464, 0.25, 0.125]], "relaxed_in": "r²SCAN", "starting_structure": "a measured one from the Crystallography Open Database"}, "values": {"host_band_gap_eV": 1.35, "stable_charges": null, "transition_levels": [{"charges": "+2/+1", "above_valence_band_eV": null, "below_conduction_band_eV": null}, {"charges": "+1/0", "above_valence_band_eV": null, "below_conduction_band_eV": null}], "formation_energy_with_fermi_level_at_valence_band_top_eV": {"+2": -0.21, "+1": null, "0": 1.97}, "formation_energy_with_fermi_level_in_mid_gap_eV": null, "growth_for_these_energies": {"favours_the_defect": "most", "chemical_potentials_from_elements_at_0_K_eV": {"Ga": -0.47, "Cu": 0.0}, "in_equilibrium_with": ["solid GaSe from the Materials Project"]}, "opposite_growth": {"chemical_potentials_from_elements_at_0_K_eV": {"Ga": -1.34, "Cu": 0.0}, "in_equilibrium_with": ["solid Cu₂GaSe₃ from OQMD"], "adds_to_formation_energy_eV": 0.87}, "unpaired_electrons": {"+2": 0, "+1": 1, "0": 0}}, "ground_state": {"method": "r²SCAN", "program": "our DFT code", "energy_above_hull_meV_per_atom": 0, "magnetic_order": "none"}, "notes_on_the_results": {"notes": ["Aligned by the mean electrostatic potential, HSE06's valence-band top lies 0.58 eV below r²SCAN's, and its conduction-band bottom 0.21 eV above r²SCAN's, whose gap is 0.56 eV with the supercell's settings. Unless it is said below, a deep level stays put while those edges move, so its depth changes by that edge's shift.", "With r²SCAN, VASP also relaxed the states that are stable or nearly so in a larger supercell, of 128 atoms whose images lie 15.8 Å apart, and corrected them likewise. That changed their energies by +0.03 eV at +2, −0.04 eV at +1, −0.03 eV at +1 with the electron trapped and +0.01 eV at 0. The results include those changes, while the structures, the relaxation that follows a capture and any other state's energy are the first cell's. Counting from the valence-band top, the first cell alone gave (+2/0) at 1.10 eV. Not all of that is settled.", "The charges' crossing (+2/0) lies 1.09 eV above the valence-band top.", "At a charge of +2, it has 4 Se at 2.43 Å, where Cu had 4 Se at 2.41 Å. At a charge of 0, it has 3 Se at 2.56 to 2.68 Å, 1 Cu at 2.66 Å and 2 Ga at 2.88 Å, where Cu had 4 Se at 2.41 Å, and lies 1.6 Å off the site. At a charge of +1 the defect has the localised electron. 30% of its orbital is on one Ga, with 40% in all on four Se nearby. The Ga's 4 bonds to Se, of 2.43 Å, lengthen by 0.14 Å.", "The following capture's numbers are only for information, and aren't settled, since the energy of one of its two charges isn't. At a charge of +1 the defect can capture a hole from the valence-band top, which frees 1.09 eV. The atoms then move, by 3.2 amu^½ Å in mass-weighted distance, and give 0.39 eV to phonons, so the emission peaks at 0.70 eV. Of that relaxation, 0.05 eV is the correction for the cell's size, mostly for the ions' polarisation beyond it. The motion and its forces are only those within the cell. By the forces that set off that motion, the phonons' mean energy is 21 meV, and so the Huang–Rhys factor is 19. That makes the band 0.21 eV wide at half its height in the cold, and 0.34 eV at 300 K. The two states' parabolas cross 0.31 eV up, which is the classical barrier to capture without light. Any error in HSE06's gap passes into these energies.", "No run was made at a negative charge, since the search stops where PBEsol shows no level of the defect's own for more electrons, so such a state isn't ruled out.", "At a charge of +1 the electron is loosely trapped. In our tests such ones came out up to 1.1 eV deeper than in HSE06, so that charge's energy and levels aren't settled. That charge may be the lowest in mid-gap, so the energy there isn't settled.", "These numbers aren't settled, and are only for information. The charges that came out stable are +2, +1 and 0. With the Fermi level at the valence-band top, the formation energy came out at 0.87 eV at a charge of +1. A localised carrier's energy is from an orbital of the distorted cell without it, and moves with its band edge from r²SCAN to HSE06. Counted from the valence-band top, the runs put the level (+2/+1) at 1.09 eV and the level (+1/0) at 1.10 eV. In mid-gap the formation energy came out at 1.14 eV.", "With the Fermi level less than 0.11 eV above the valence-band top its energy is below zero, so it would form until it had pushed the Fermi level back."]}, "run_times": {"this_property": ["Our DFT code, r²SCAN single point (8 atoms, 75 k-points): 12 s on 4 vCPUs (Intel Xeon).", "Our DFT code, HSE06 single point with band energies (8 atoms, 5×5×5 k-mesh, bands at 1 k-point): 2.5 min on 16 vCPUs (Intel Xeon).", "Our DFT code, r²SCAN single point with band energies (8 atoms, 5×5×5 k-mesh, bands at 4 k-points): 17 s on 4 vCPUs (Intel Xeon).", "Our DFT code, r²SCAN DFPT Γ-point phonons, permittivity and Born charges with their ground state (8 atoms, 245 k-points, 245-point k-mesh for the density and further k-points of its own for the field's response): 2.4 min on 16 vCPUs (Intel Xeon).", "pydefect, finite-size charge corrections, 16 runs: 1 to 4 s each on 4 vCPUs, summing to 34 s.", "Its runs, timed or not, include those on the perfect crystal, and any on an element, but not those behind its hull of competing phases."]}}